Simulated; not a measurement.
{"formula": "NiNb3S6", "space_group": "P6_322", "property": "magnetic ground state among collinear orders", "method": {"name": "r²SCAN", "program": "dft", "known_error": "On metals of V to Ni other than oxides and halides in our tests, it told rightly whether a magnet has a net moment or is an antiferromagnet in 82 of 96, made strong magnets' net moments 14% too large on average, and gave moments to 13 of 22 that have no magnetic order. Its competing phases and elements may have used one too. Put on one zero, their energies agreed within 0.13 meV per atom in nine of ten, but about one magnetic run in fifty ended in another state."}, "notes": ["The moments are spins alone, and a site's is that within a sphere whose radius is about 0.4 of its atom's shortest bond.", "Without a U, r²SCAN can turn an insulating sulfide or selenide with moments into a metal, as r²SCAN did GaV₄S₈ in our tests, though most such metals had no gap in HSE06 either.", "r²SCAN can give a metal moments that are too large, or that the real one lacks, and can choose the wrong order."], "caution": "Some of these results are doubtful; see the notes after them.", "values": {"magnetic_order": "antiferromagnetic", "kind_of_order_is_decided_in_this_method": true, "net_moment_μB_per_formula_unit": 0.0, "site_moments_μB": {"Ni": [1.22, -1.22], "S": [0.04, -0.04]}, "list_of_orders": [{"order": "the ground state's order (spins opposed in 2/3 of the Ni–Ni pairs at 5.80 Å and 1/3 at 6.86 Å)", "energy_meV_per_magnetic_atom": -12.3}, {"order": "spins opposed in none of the Ni–Ni pairs at 5.80 Å and all at 6.86 Å", "energy_meV_per_magnetic_atom": -11.2}, {"order": "spins opposed in 2/3 of the Ni–Ni pairs at 5.80 Å and half at 6.86 Å", "energy_meV_per_magnetic_atom": -7.8}, {"order": "spins opposed in none of the Ni–Ni pairs at 5.80 Å and half at 6.86 Å", "energy_meV_per_magnetic_atom": -6.6}, {"order": "parallel spins", "energy_meV_per_magnetic_atom": 0}]}, "structure": {"cell": {"a": 5.801, "c": 11.974}, "sites": [["Ni", "2c", "1/3", "2/3", 0.25], ["Nb", "2a", 0, 0, 0], ["Nb", "4f", "1/3", "2/3", 0.5032], ["S", "12i", -0.0022, 0.3321, 0.6301]], "relaxed_in": "r²SCAN", "starting_structure": "a measured one from the Crystallography Open Database"}, "measured": ["The measured magnetic order is antiferromagnetic, at low temperature (quoted by Battaglia et al., arXiv:cond-mat/0611215, 2006).", "A real order can be non-collinear, or repeat over a longer distance than any of the few arrangements that are calculated."], "ground_state": {"method": "r²SCAN", "program": "dft", "energy_above_hull_meV_per_atom": 0}, "notes_on_the_results": {"notes": ["By their coarse meshes of k-points, the list's energies can be several meV off.", "Spins are opposed in 2/3 of the Ni–Ni pairs at 5.80 Å and in 1/3 at 6.86 Å. The spins form (100) layers 1.7 to 3.3 Å apart, two up and two down.", "This is the lowest state found from nine collinear starts. The list's distances and energies, per Ni, are from rougher runs with fewer k-points, on the structure relaxed from parallel spins. With the two compared states relaxed and with the full k-points, this state lies 9.6 meV per Ni below parallel spins. The list leaves out further states, from −2.6 up."]}}